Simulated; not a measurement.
{"formula": "Ca12Be17O29", "space_group": "F-43m", "property": "electric field gradients and quadrupole couplings", "method": {"name": "r²SCAN", "program": "dft", "known_error": "In our tests on 74 crystals, 83 quadrupole couplings of various elements lay typically 10% from the measured ones, and within 25% four times in five, though small ones can be far off."}, "notes": ["The gradients are for atoms at rest. Vzz is the tensor's principal value of largest size. A coupling is the size of eQVzz/h, for the isotope's tabulated quadrupole moment Q (Stone, IAEA, INDC(NDS)-0833, 2021). A site's number counts its element's sites in the structure's order.", "The remaining notes are on the crystal's structure and ground state.", "The gap in r²SCAN is typically 20 to 30% too narrow, by our tests."], "caution": "Some of these results are doubtful; see the notes after them.", "values": {"sites": {"Ca1": {"Vzz_1e21_V_per_m2": 3.19, "asymmetry": 0.87, "isotope": "43Ca", "quadrupole_coupling_size_MHz": 3.15, "highest_NQR_line_MHz": 0.619}, "Ca2": {"Vzz_1e21_V_per_m2": -1.51, "asymmetry": 0.32, "isotope": "43Ca", "quadrupole_coupling_size_MHz": 1.49, "highest_NQR_line_MHz": 0.316}, "Be1": {"Vzz_1e21_V_per_m2": 0.0}, "Be2": {"Vzz_1e21_V_per_m2": 0.52, "asymmetry": 0.0, "isotope": "9Be", "quadrupole_coupling_size_MHz": 0.661, "highest_NQR_line_MHz": 0.331}, "Be3": {"Vzz_1e21_V_per_m2": 1.3, "asymmetry": 0.0, "isotope": "9Be", "quadrupole_coupling_size_MHz": 1.66, "highest_NQR_line_MHz": 0.829}, "Be4": {"Vzz_1e21_V_per_m2": 1.28, "asymmetry": 0.0, "isotope": "9Be", "quadrupole_coupling_size_MHz": 1.64, "highest_NQR_line_MHz": 0.819}, "Be5": {"Vzz_1e21_V_per_m2": -0.01, "asymmetry": 0.0, "isotope": "9Be", "quadrupole_coupling_size_MHz": 0.013, "highest_NQR_line_MHz": 0.007}, "O1": {"Vzz_1e21_V_per_m2": 0.0}, "O2": {"Vzz_1e21_V_per_m2": 3.04, "asymmetry": 0.0, "Vzz_axis": "along ⟨111⟩ (towards a neighbouring Be)", "isotope": "17O", "quadrupole_coupling_size_MHz": 1.88, "highest_NQR_line_MHz": 0.564}, "O3": {"Vzz_1e21_V_per_m2": 2.11, "asymmetry": 0.86, "Vzz_axis": "at 62° to its shortest bond (to Be)", "isotope": "17O", "quadrupole_coupling_size_MHz": 1.3, "highest_NQR_line_MHz": 0.353}, "O4": {"Vzz_1e21_V_per_m2": 2.63, "asymmetry": 0.54, "Vzz_axis": "along ⟨100⟩", "isotope": "17O", "quadrupole_coupling_size_MHz": 1.63, "highest_NQR_line_MHz": 0.465}}}, "structure": {"cell": {"a": 13.969}, "sites": [["Ca", "24f", 0.2065, 0, 0], ["Ca", "24g", 0.504, 0.25, 0.25], ["Be", "4a", 0, 0, 0], ["Be", "16e", 0.1744, 0.1744, 0.1744], ["Be", "16e", 0.3435, 0.3435, 0.3435], ["Be", "16e", 0.6585, 0.6585, 0.6585], ["Be", "16e", 0.8623, 0.8623, 0.8623], ["O", "4c", 0.25, 0.25, 0.25], ["O", "16e", 0.9309, 0.9309, 0.9309], ["O", "48h", 0.1135, 0.1135, 0.2508], ["O", "48h", 0.1142, 0.1142, 0.7493]], "relaxed_in": "r²SCAN", "starting_structure": "a measured one from the Crystallography Open Database"}, "ground_state": {"method": "r²SCAN", "program": "dft", "energy_above_hull_meV_per_atom": 21, "magnetic_order": "none"}, "notes_on_the_results": {"notes": ["By Löwdin's projections, O2's p orbital along the axis of Vzz holds 1.62 electrons, and the two across it 1.71 each on average; O3's p orbital along the axis of Vzz holds 1.65 electrons, and the two across it 1.71 each on average; O4's p orbital along the axis of Vzz holds 1.64 electrons, and the two across it 1.71 each on average. These counts move charge from anions to cations, so they compare only between sites with like neighbours, and to about 0.03 electron. In our tests an imbalance of under 0.2 electron followed the gradient poorly.", "Where the asymmetry is near 1, Vzz's sign and axis say little."]}, "run_times": {"this_property": ["r²SCAN single point with electric field gradients (58 atoms, 4×4×4 k-mesh): 14 s on 16 vCPUs (AMD EPYC).", "r²SCAN single point (58 atoms, 4×4×4 k-mesh): 28 s on 16 vCPUs (AMD EPYC).", "Together these used 11 vCPU-minutes."]}}